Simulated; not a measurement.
{"formula": "V2WSi2", "space_group": "P4/mbm", "property": "plasma frequency and Fermi velocity", "method": {"name": "r²SCAN", "program": "The DFT code and BoltzTraP2 26.3.1", "known_error": "In our tests on 28 metals, its plasma frequencies missed the measured ones by 13% in the median and were mostly too high, most of all in the magnets Fe and FeSn, at 1.7 and 2.6 times the measured."}, "notes": ["BoltzTraP2 interpolated the bands from 380 irreducible k-points. The sums over the Fermi surface are at 300 K, without spin–orbit coupling. The plasma frequency is Drude's, unscreened. All electrons are taken to have one mean free path λ, which isn't calculated. Correlations that make electrons heavier are left out."], "values": {"plasma_frequency_eV": 3.78, "rms_fermi_velocity_1e5_m_per_s": 3.3, "resistivity_times_mean_free_path_1e-16_ohm_m2": 12.2, "lowest_plasma_frequency_eV": 3.05, "highest_plasma_frequency_eV": 4.09, "resistivity_times_mean_free_path_along_best_axis_1e-16_ohm_m2": 10.3, "resistivity_times_mean_free_path_along_worst_axis_1e-16_ohm_m2": 18.7}, "structure": {"cell": {"a": 6.443, "c": 3.219}, "sites": [["V", "4g", 0.1679, 0.6679, 0], ["W", "2b", 0, 0, 0.5], ["Si", "4h", 0.37, 0.87, 0.5]], "relaxed_in": "r²SCAN", "starting_structure": "a calculated one from the Alexandria database"}, "ground_state": {"method": "r²SCAN", "program": "dft", "energy_above_hull_meV_per_atom": 97, "magnetic_order": "none"}, "notes_on_the_results": {"notes": ["The plasma frequency is 4.09 eV in the ab plane and 3.05 along c, with a root mean square of 3.78. On their own k-mesh, these sums have 0.67 states per eV and atom at the Fermi level.", "The resistivity times λ is 10.3 × 10⁻¹⁶ Ω m² in the ab plane and 18.7 along c, with a harmonic mean of 12.2."]}, "run_times": {"this_property": ["r²SCAN single point with band energies (10 atoms, 350 k-points, bands at 66 k-points): 20 s on 4 vCPUs (Intel Xeon).", "r²SCAN single point with band energies, 4 runs (10 atoms, 350 k-points): from 4 s (bands at 159 k-points) to 13 s (bands at 320 k-points) on 16 vCPUs, summing to 37 s.", "BoltzTraP2, band interpolation and Boltzmann transport, 3 runs (10 atoms, 8 bands): from 4 s (159 irreducible k-points) to 7 s (380 irreducible k-points) on 4 vCPUs (AMD EPYC), summing to 17 s.", "Together these used 12 vCPU-minutes."]}}